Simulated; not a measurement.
{"formula": "(NH4)2ReBr6", "space_group": "Fm-3m", "property": "refractive index and optical absorption", "method": {"name": "r²SCAN+rVV10 by independent particles, moved to HSE06's gap, without excitons, local fields, phonons or spin–orbit coupling", "program": "dft", "known_error": "We have no test on magnets, and in our tests on 54 other crystals with direct gaps over 1.2 eV, it missed the refractive index measured below the gap by 3% on average."}, "notes": ["In a magnet one shift for all transitions is crude, and those within an ion's own shell, which colour many such crystals, are missing. Its magnetic order, with its orbitals, has less symmetry than the given structure, and so adds to any difference between polarisations. Domains, or warmth, would average that part out. If p, d or f levels of Re form a band edge, spin–orbit coupling mixes them, which can brighten a weak or forbidden transition, though not one that parity forbids.", "Spin–orbit coupling, which is left out, may change the gap and this spectrum.", "The onsets share the error of HSE06's gap. In our one test on a magnet of a 4d or 5d metal HSE06's gap was about 2 eV wider than the measured one, and in 44 magnetic insulators of 3d metals it missed by 0.7 eV on average.", "The remaining notes are on the crystal's structure and ground state.", "Without a U, the gap in r²SCAN+rVV10 of a compound with moments on an open d shell can be several times too narrow.", "The magnetic orders were compared without spin–orbit coupling, which is strong on Re, and can change which is lowest.", "r²SCAN+rVV10 can choose the wrong magnetic order, or give one to a crystal that really has none."], "caution": "Some of these results are doubtful; see the notes after them.", "structure": {"cell": {"a": 10.329}, "sites": [["N", "8c", 0.25, 0.25, 0.25], ["H", "32f", 0.3074, 0.3074, 0.3074], ["Re", "4a", 0, 0, 0], ["Br", "24e", 0.2434, 0, 0]], "relaxed_in": "r²SCAN+rVV10", "starting_structure": "a measured one from the Crystallography Open Database"}, "values": {"refractive_index_at_long_wavelengths": 2.02, "electronic_permittivity": 4.07, "refractive_index_at_589_nm": 2.12, "abbe_number": null, "onset_of_direct_absorption_at_1_per_μm_eV": 3.0, "onset_above_band_gap_eV": 0.49, "onset_of_direct_absorption_at_10_per_μm_eV": 3.05, "direct_absorption_at_589_nm_per_μm": 0, "efficiency_of_an_ideal_solar_cell_0.5_μm_thick_by_direct_absorption_percent": 3.5}, "ground_state": {"method": "r²SCAN+rVV10", "program": "dft", "energy_above_hull_meV_per_atom": 0, "magnetic_order": "antiferromagnetic"}, "notes_on_the_results": {"notes": ["Every transition is moved up by 0.96 eV, which makes the least direct gap 2.73 eV, as in HSE06. The band gap in HSE06 is 2.50 eV, and without phonons nothing is absorbed between the two.", "The transition across r²SCAN+rVV10's least direct gap is forbidden or nearly so: its Kane energy 2|p|²/m is under 0.01 eV. The first transition at that point whose mean Kane energy is 1 eV or more lies 1.00 eV higher.", "Up to 10 eV, the mean ε₂, smoothed by 0.1 eV, has 7 peaks, of which the lowest in energy and the most prominent are 2.3 at 3.1 eV, 4.0 at 4.0 eV, 3.3 at 6.0 eV and 3.6 at 7.0 eV.", "The mean index rises by 0.1139 from 656 to 486 nm, for an Abbe number of 9.9, which doesn't count, since the crystal absorbs at or near those wavelengths.", "Sunlight (AM1.5G) offers 6.1 mA/cm² above the band gap of 2.50 eV, of which a film 500 nm thick on a mirror, with no reflection at its front, absorbs 1.7 by direct transitions. With only the radiative loss of a perfect absorber with that gap, a film's efficiency would be 3.5%.", "The order of its spins splits polarisations that the given structure makes alike, so the spread of the onsets is unsure, and the birefringence may owe something to that order.", "The remaining notes are on the crystal's structure and ground state.", "In its magnetic order, a distortion strains the crystal by up to 0.2%, which is averaged out in the structure that is given."]}, "run_times": {"this_property": ["HSE06 single point with band energies (34 atoms, 18 k-points, bands at 6 k-points, spin-polarised): 41 s on 16 vCPUs (AMD EPYC).", "r²SCAN+rVV10 single point with independent-particle optics (34 atoms, 108 k-points, 197 bands, k·p interpolation between the k-points, spin-polarised): 64 s on 16 vCPUs (AMD EPYC).", "r²SCAN+rVV10 single point with independent-particle optics (34 atoms, 108 k-points, 1 k-point for the optics, 61 empty bands, spin-polarised): 28 s on 16 vCPUs (AMD EPYC).", "Together these used 35 vCPU-minutes."]}}